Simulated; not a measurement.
{"formula": "Na2CeBiSe4", "space_group": "P2/m", "property": "relaxed structure and formation energy", "method": {"name": "r²SCAN+rVV10", "program": "dft"}, "notes": ["A learned potential took the relaxation's first steps, and DFT finished it. No distortion of lower symmetry was looked for, except any that an order of spins or orbitals brings, so the crystal may be unstable against one.", "The values with spin–orbit coupling rest on a further run, with no atom moved and the spins started along c. All the others leave it out. In our tests on four compounds of Pb, formation energies lay 0.12 eV per atom below measured enthalpies on average without the coupling, and 0.03 below with it.", "The hull is built from a list of measured and predicted phases of these elements, in the same method. Most of those were relaxed by a learned potential and then loosely by DFT, which in a few left the potential's cell as it was.", "Without spin–orbit coupling, which lowers free atoms of Tl, Pb, Bi and Po, the cohesive energy is too high.", "A label such as Na1 counts that element's sites, in the structure's order.", "The formation energy is relative to bcc Na, fcc Ce, rhombohedral Bi and trigonal Se.", "Our list of phases has no other structure of this formula, so none was compared.", "r²SCAN leaves the 4f electron of trivalent Ce at the Fermi level, which can make an insulator a metal. A partly filled 4f shell has several states in r²SCAN, and a calculation can end in one that is up to 0.1 eV per atom above the lowest.", "Its two gaps alone don't show whether spin–orbit coupling has inverted the bands.", "Beside the open 4f shell of trivalent Ce, Eu or Yb, the gap in r²SCAN+rVV10 usually opens at the 4f levels, and was 4 to 8 times too narrow in our tests on five oxides.", "With spin–orbit coupling a gap in r²SCAN+rVV10 is usually too narrow, unless the bands are inverted, so it needn't be nearer the real one than the gap without.", "r²SCAN+rVV10 can choose the wrong magnetic order, or give one to a crystal that really has none.", "The moment on Ce is the spin alone, without the orbital moment, which opposes the spin and is usually larger."], "caution": "Some of these results are doubtful; see the notes after them.", "values": {"formation_energy_eV_per_atom": -1.402, "energy_above_hull_meV_per_atom": 2, "cohesive_energy_eV_per_atom": 3.9, "band_gap_eV": 0.61, "gap_is_direct": false, "least_direct_gap_eV": 0.7, "density_g_per_cm3": 5.49, "volume_Å3_per_atom": 26.9, "magnetic_order": "ferromagnetic", "kind_of_order_is_decided_in_this_method": false, "net_moment_μB_per_formula_unit": 1.0, "formation_energy_with_spin_orbit_eV_per_atom": -1.361, "band_gap_with_spin_orbit_eV": 0.23, "dimensions_of_bonding": 3, "is_polar": false, "nearest_neighbours_Å": {"Bi–Se": 2.95, "Ce–Se": 2.97, "Na–Se": 3.01}, "neighbours": {"Na1": "6 Se (4 at 3.04 and 2 at 3.05 Å) [NaSe₆ octahedron]", "Na2": "6 Se (2 at 3.01 and 4 at 3.02 Å) [NaSe₆ octahedron]", "Ce": "6 Se (4 at 2.97 and 2 at 2.98 Å) [CeSe₆ octahedron]", "Bi": "6 Se (2 at 2.95 and 4 at 2.96 Å) [BiSe₆ octahedron]", "Se1": "1 Bi at 2.95 Å, 2 Ce at 2.97 Å and 3 Na (2 at 3.02 and 1 at 3.05 Å)", "Se2": "2 Bi at 2.96 Å, 1 Ce at 2.98 Å and 3 Na (1 at 3.01 and 2 at 3.04 Å)"}, "lowest_mixture_of_other_formulas": [{"formula": "NaBiSe2", "space_group": "R-3m", "share_of_atoms": 0.5, "formation_energy_eV_per_atom": -0.859, "structure_is_from": "the Materials Project"}, {"formula": "NaCeSe2", "space_group": "R-3m", "share_of_atoms": 0.5, "formation_energy_eV_per_atom": -1.948, "structure_is_from": "the Materials Project"}], "energy_above_that_mixture_meV_per_atom": 2}, "structure": {"cell": {"a": 7.344, "b": 4.243, "c": 7.329, "beta": 109.53}, "sites": [["Na", "1a", 0, 0, 0], ["Na", "1e", 0.5, 0.5, 0], ["Ce", "1f", 0, 0.5, 0.5], ["Bi", "1g", 0.5, 0, 0.5], ["Se", "2m", 0.2497, 0, 0.7412], ["Se", "2n", 0.2552, 0.5, 0.258]], "relaxed_in": "r²SCAN+rVV10", "before_relaxation": {"source": "a calculated one from the Alexandria database", "space_group": "P2/m", "cell": {"a": 7.384, "b": 4.299, "c": 7.442, "beta": 109.48}, "sites": [["Na", "1a", 0, 0, 0], ["Na", "1e", 0.5, 0.5, 0], ["Ce", "1f", 0, 0.5, 0.5], ["Bi", "1g", 0.5, 0, 0.5], ["Se", "2m", 0.2452, 0, 0.736], ["Se", "2n", 0.2545, 0.5, 0.2624]]}}, "notes_on_the_results": {"notes": ["Another state ties with parallel spins, which are shown by convention.", "Through its 6 Se, Na1 shares edges with 6 Na, 4 Ce and 2 Bi, and corners with 6 Bi. Through its 6 Se, Na2 shares edges with 6 Na, 2 Ce and 4 Bi, and corners with 6 Ce. Through its 6 Se, Ce shares edges with 6 Na, 2 Ce and 4 Bi, and corners with 6 Na. Through its 6 Se, Bi shares edges with 6 Na, 4 Ce and 2 Bi, and corners with 6 Na.", "The magnetic order is undecided, since the lowest states are too close to rank with confidence.", "The magnetic order is in doubt, since the runs that ranked the orders may have filled the orbitals differently.", "The band gap runs from the top of the valence bands at the zone-boundary point k = (0, 0.5, 0) in the majority spin to the bottom of the conduction bands at the zone-boundary point k = (0, 0, 0.5) in the other. The least direct gap within one spin lies at the zone-boundary point k = (0.5, 0, 0). Here k is in the reciprocal axes of the conventional cell."], "on_the_method": {"known_error": "On compounds with a large volume per atom in our tests, it missed measured formation enthalpies by 0.06 eV per atom and volumes by 1.7% on average. Its competing phases and elements may have used any of our builds. Put on one zero, their energies agreed within 0.13 meV per atom in nine of ten, but about one magnetic run in fifty ended in another state."}}, "run_times": {"relaxation_and_ground_state": ["The learned potential PET-MAD, first guess at the structure, which DFT may not use (8 atoms): 14 s on 4 vCPUs (Intel Xeon).", "r²SCAN+rVV10 single point, 8 runs (8 atoms, spin-polarised): from 25 s to 2.0 min (both of those: 60 k-points, light settings) on 4 vCPUs (Intel Xeon), summing to 7.2 min.", "r²SCAN+rVV10 single point, 11 runs (spin-polarised): from 14 s (16 atoms, 30 k-points, light settings) to 1.7 min (16 atoms, 100 k-points) on 16 vCPUs (Intel Xeon), summing to 8.2 min.", "r²SCAN+rVV10 relaxation (8 atoms, 96 k-points, spin-polarised, 6 steps): 87 s on 16 vCPUs (Intel Xeon).", "r²SCAN+rVV10 single point (8 atoms, 54 k-points, light settings): 7 s on 4 vCPUs (Intel Xeon).", "r²SCAN+rVV10 single point with band energies, 2 runs (8 atoms, 200 k-points, spin-polarised): 54 s (bands at 187 k-points) and 69 s (bands at 52 k-points) on 16 vCPUs (Intel Xeon).", "r²SCAN+rVV10 single point with band energies (8 atoms, 54 k-points, bands at 14 k-points, spin-polarised): 87 s on 4 vCPUs (Intel Xeon).", "r²SCAN+rVV10+SOC single point with band energies, 2 runs (8 atoms, 54 k-points): 3.0 min (bands at 14 k-points) and 4.6 min (with a search for the band edges over many further k-points) on 16 vCPUs.", "Together these used 5.7 vCPU-hours."]}}